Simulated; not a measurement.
{"formula": "Pb3O(BO3)F", "space_group": "Pbcm", "property": "phonon spectrum", "method": {"name": "harmonic phonons by finite displacements in r²SCAN+rVV10", "program": "The DFT code for the forces and phonopy 4.13 for the interpolation, with our own scripts for the force constants and sums", "known_error": "In our tests of r²SCAN on insulators without moments, the highest optical frequency at Γ, without any longitudinal shift, was typically 1.3% from the measured one (91 crystals) and the entropy at 298 K 1.2% (62), with nine in ten within about 6 and 4%, but one soft polar mode was 30% too low."}, "notes": ["The force constants are from frozen waves at 8 distinct wavevectors, on a superlattice that is at least 12 Å across.", "The LO–TO splitting is from Born charges and ε∞ found by perturbation theory with r²SCAN.", "The optical frequencies at Γ are without the shift of the longitudinal modes.", "The sums over the modes are given whether or not the crystal survives to each temperature, and leave out anharmonicity and thermal expansion.", "An instability between the calculated wavevectors could be missed, as could a weak one to a uniform strain.", "The Debye temperature is that of a Debye spectrum with the same mean frequency, and can lie far from the usual one, which rests on the sound waves.", "The dispersion's lines are in the reciprocal axes of the conventional cell, and run from Γ up to the wave that doubles the primitive cell. A point with * is interpolated, which is least sure for the lowest branches, and can make a real mode imaginary. At ζ = 0 the longitudinal modes have their shift for that direction. Only the lowest and the highest modes are listed, and … stands for the rest.", "A negative frequency is an imaginary one.", "Wavevectors q are in the reciprocal axes of the conventional cell.", "The vibrations are calculated without spin–orbit coupling, which can shift them with such heavy atoms.", "The remaining notes are on the crystal's structure and ground state.", "The gap in r²SCAN+rVV10 is typically 20 to 30% too narrow, by our tests.", "With spin–orbit coupling a gap in r²SCAN+rVV10 is usually too narrow, so it needn't be nearer the real one than the gap without."], "caution": "Some of these results are doubtful; see the notes after them.", "structure": {"cell": {"a": 7.541, "b": 6.449, "c": 11.978}, "sites": [["Pb", "4d", 0.1105, 0.0579, 0.25], ["Pb", "8e", 0.3349, 0.5326, 0.1052], ["B", "4c", 0.0237, 0.25, 0], ["O", "4c", 0.2066, 0.25, 0], ["O", "4d", 0.1907, 0.418, 0.25], ["O", "8e", 0.0671, 0.7047, 0.097], ["F", "4d", 0.4324, 0.7978, 0.25]], "relaxed_in": "r²SCAN+rVV10", "starting_structure": "a calculated one from the Materials Project"}, "values": {"has_imaginary_modes": null, "highest_frequency_cm-1": 1284, "optical_frequencies_at_gamma_cm-1": [13, 24, 29, 38, 44, 48, 51, 53, 54, 54, 56, 58, 63, 64, 69, 74, 75, 76, 77, 79, 81, 83, 87, 90, 90, 90, 93, 102, 103, 103, 104, 105, 110, 110, 121, 122, 124, 126, 130, 131, 133, 137, 138, 142, 144, 150, 154, 155, 163, 165, 177, 182, 191, 194, 198, 222, 224, 229, 234, 252, 254, 276, 277, 283, 294, 295, 297, 301, 313, 326, 332, 366, 378, 406, 414, 449, 462, 470, 474, 482, 526, 581, 589, 592, 593, 594, 595, 600, 601, 700, 701, 741, 742, 915, 915, 925, 925, 1218, 1218, 1219, 1220, 1220, 1236, 1236, 1277], "highest_longitudinal_frequency_at_gamma_cm-1": 1284, "frequencies_at_zone_boundary_cm-1": {"q = (1/2, 0, 0)": [3, 22, 25, 35, 40, 42, 43, 43, 44, 50, 50, 52, 53, 55, 57, 61, 66, 68, 69, 71, 74, 74, 77, 82, 86, 87, 88, 90, 91, 97, 105, 107, 107, 108, 111, 117, 123, 125, 126, 127, 127, 129, 130, 133, 138, 138, 139, 149, 151, 154, 155, 156, 159, 186, 195, 195, 196, 204, 226, 226, 235, 243, 243, 260, 272, 276, 292, 297, 298, 301, 309, 311, 321, 333, 365, 381, 399, 450, 459, 460, 462, 482, 486, 513, 582, 589, 590, 591, 593, 596, 601, 605, 700, 701, 741, 742, 916, 916, 925, 925, 1213, 1217, 1218, 1219, 1222, 1256, 1271, 1283], "q = (1/2, 1/2, 0)": [15, 15, 38, 38, 38, 38, 40, 40, 43, 43, 54, 54, 60, 60, 62, 62, 67, 67, 69, 69, 74, 74, 75, 75, 85, 85, 87, 87, 95, 95, 101, 101, 104, 104, 109, 109, 118, 118, 124, 124, 125, 125, 127, 127, 145, 145, 150, 150, 155, 155, 160, 160, 175, 175, 184, 184, 192, 192, 223, 223, 239, 239, 243, 243, 279, 279, 285, 285, 317, 317, 320, 320, 332, 332, 357, 357, 436, 436, 462, 462, 470, 470, 500, 500, 584, 584, 593, 593, 593, 593, 602, 602, 724, 724, 725, 725, 920, 920, 920, 920, 1216, 1216, 1224, 1224, 1235, 1235, 1247, 1247], "q = (0, 0, 1/2)": [16, 16, 18, 18, 37, 37, 41, 41, 46, 46, 53, 53, 56, 56, 56, 56, 66, 66, 72, 72, 72, 72, 85, 85, 90, 90, 95, 95, 98, 98, 104, 104, 105, 105, 108, 108, 110, 110, 123, 123, 128, 128, 131, 131, 138, 138, 150, 150, 156, 156, 159, 159, 169, 169, 185, 185, 202, 202, 226, 226, 253, 253, 253, 253, 279, 279, 282, 282, 301, 301, 310, 310, 330, 330, 373, 373, 410, 410, 455, 455, 478, 478, 522, 522, 587, 587, 591, 591, 598, 598, 598, 598, 701, 701, 742, 742, 915, 915, 925, 925, 1219, 1219, 1219, 1219, 1236, 1236, 1274, 1274], "q = (1/2, 0, 1/2)": [25, 25, 28, 28, 35, 35, 40, 40, 48, 48, 50, 50, 59, 59, 61, 61, 66, 66, 74, 74, 76, 76, 81, 81, 88, 88, 90, 90, 98, 98, 99, 99, 108, 108, 108, 108, 119, 119, 124, 124, 131, 131, 133, 133, 144, 144, 144, 144, 154, 154, 158, 158, 174, 174, 185, 185, 192, 192, 228, 228, 243, 243, 253, 253, 279, 279, 294, 294, 302, 302, 308, 308, 324, 324, 374, 374, 415, 415, 457, 457, 485, 485, 498, 498, 584, 584, 590, 590, 597, 597, 601, 601, 700, 700, 741, 741, 916, 916, 925, 925, 1213, 1213, 1218, 1218, 1253, 1253, 1268, 1268], "q = (1/2, 1/2, 1/2)": [26, 26, 26, 26, 41, 41, 41, 41, 45, 45, 45, 45, 61, 61, 61, 61, 70, 70, 70, 70, 78, 78, 78, 78, 87, 87, 87, 87, 100, 100, 100, 100, 107, 107, 107, 107, 118, 118, 118, 118, 126, 126, 126, 126, 144, 144, 144, 144, 157, 157, 157, 157, 178, 178, 178, 178, 211, 211, 211, 211, 240, 240, 240, 240, 284, 284, 284, 284, 319, 319, 319, 319, 343, 343, 343, 343, 443, 443, 443, 443, 491, 491, 491, 491, 586, 586, 586, 586, 600, 600, 600, 600, 724, 724, 724, 724, 920, 920, 920, 920, 1220, 1220, 1220, 1220, 1241, 1241, 1241, 1241], "q = (0, 1/2, 0)": [27, 27, 33, 33, 35, 35, 44, 44, 46, 46, 50, 50, 58, 58, 60, 60, 67, 67, 71, 71, 73, 73, 76, 76, 77, 77, 88, 88, 95, 95, 97, 97, 102, 102, 107, 107, 108, 108, 112, 112, 123, 123, 140, 140, 141, 141, 148, 148, 158, 158, 173, 173, 177, 177, 182, 182, 196, 196, 223, 223, 255, 255, 260, 260, 282, 282, 283, 283, 306, 306, 316, 316, 332, 332, 353, 353, 436, 436, 457, 457, 474, 474, 494, 494, 588, 588, 592, 592, 593, 593, 600, 600, 724, 724, 727, 727, 920, 920, 920, 920, 1216, 1216, 1224, 1224, 1231, 1231, 1245, 1245], "q = (0, 1/2, 1/2)": [31, 31, 31, 31, 41, 41, 41, 41, 46, 46, 46, 46, 59, 59, 59, 59, 69, 69, 69, 69, 74, 74, 74, 74, 90, 90, 90, 90, 99, 99, 99, 99, 100, 100, 100, 100, 106, 106, 106, 106, 124, 124, 124, 124, 147, 147, 147, 147, 168, 168, 168, 168, 177, 177, 177, 177, 216, 216, 216, 216, 252, 252, 252, 252, 283, 283, 283, 283, 312, 312, 312, 312, 344, 344, 344, 344, 440, 440, 440, 440, 490, 490, 490, 490, 589, 589, 589, 589, 598, 598, 598, 598, 726, 726, 726, 726, 920, 920, 920, 920, 1220, 1220, 1220, 1220, 1238, 1238, 1238, 1238]}, "dispersion_cm-1": {"(ζ, 0, 0)": {"ζ = 0": [0, 0, 0, 13, 24, 29, 38, 44, 48, 51, 53, 54, 54, 56, 58, 63, 64, "…", 1220, 1220, 1236, 1277, 1282], "ζ = 1/4*": [-3, 14, 23, 24, 28, 33, 41, 46, 48, 50, 50, 52, 54, 55, 57, 65, "…", 1220, 1221, 1247, 1274, 1282], "ζ = 1/2": [3, 22, 25, 35, 40, 42, 43, 43, 44, 50, 50, 52, 53, 55, 57, "…", 1219, 1222, 1256, 1271, 1283]}, "(0, ζ, 0)": {"ζ = 0": [0, 0, 0, 13, 24, 29, 38, 44, 48, 51, 53, 54, 54, 56, 58, 63, 68, "…", 1220, 1220, 1236, 1237, 1284], "ζ = 1/4*": [17, 18, 23, 27, 33, 33, 44, 45, 47, 50, 52, 53, 54, 55, 56, 60, "…", 1221, 1225, 1234, 1237, 1268], "ζ = 1/2": [27, 27, 33, 33, 35, 35, 44, 44, 46, 46, 50, 50, 57, 57, 60, 60, 67, 67, 71, 71, 73, 73, 76, 76, 77, 77, 88, 88, 95, 95, "…", 920, 920, 1216, 1216, 1224, 1224, 1231, 1231, 1245, 1245]}, "(0, 0, ζ)": {"ζ = 0": [0, 0, 0, 22, 24, 29, 38, 44, 49, 51, 53, 54, 54, 56, 58, 63, 64, "…", 1220, 1236, 1237, 1272, 1277], "ζ = 1/4*": [9, 10, 22, 22, 25, 32, 37, 42, 48, 52, 52, 53, 55, 56, 60, "…", 1220, 1236, 1236, 1273, 1276], "ζ = 1/2": [16, 16, 18, 18, 37, 37, 41, 41, 46, 46, 53, 53, 56, 56, 56, 56, 66, 66, 72, 72, 72, 72, 85, 85, 91, 91, 95, 95, 98, 98, "…", 925, 925, 1219, 1219, 1219, 1219, 1236, 1236, 1274, 1274]}}, "density_of_states": {"bin_width_cm-1": 100, "percent_of_modes": [28, 25, 10, 7, 7, 7, 1, 4, 0, 4, 0, 0, 7]}, "mean_frequency_cm-1": 332, "mean_frequency_by_element_cm-1": {"Pb": 85, "B": 873, "O": 429, "F": 144}, "debye_temperature_of_the_mean_frequency_K": 637, "widest_gap_cm-1": 288, "branch_groups": [{"branches": 76, "range_cm-1": [0, 381], "kinetic_energy_percent": {"Pb": 47, "O": 35, "F": 16}}, {"branches": 8, "range_cm-1": [399, 526], "kinetic_energy_percent": {"O": 94}}, {"branches": 8, "range_cm-1": [581, 605], "kinetic_energy_percent": {"O": 91}}, {"branches": 4, "range_cm-1": [700, 742], "kinetic_energy_percent": {"B": 76, "O": 24}}, {"branches": 4, "range_cm-1": [915, 925], "kinetic_energy_percent": {"O": 100}}, {"branches": 8, "range_cm-1": [1213, 1284], "kinetic_energy_percent": {"B": 74, "O": 26}}], "zero_point_energy_meV_per_atom": 61.8, "vibrational_free_energy_meV_per_atom": {"50 K": 61, "100 K": 56, "200 K": 38, "298 K": 11, "600 K": -108, "1000 K": -320}, "vibrational_entropy_J_per_K_mol_atoms": {"50 K": 5.3, "100 K": 12.2, "200 K": 22.5, "298 K": 29.9, "600 K": 44.8, "1000 K": 56.8}, "isochoric_heat_capacity_J_per_K_mol_atoms": {"50 K": 7.5, "100 K": 12.4, "200 K": 17.1, "298 K": 19.6, "600 K": 22.8, "1000 K": 24.1}, "isochoric_specific_heat_at_298_K_J_per_g_K": 0.246, "mean_on_site_force_constant_N_per_m": {"Pb": 135, "B": 585, "O": 250, "F": 28}, "rms_displacement_along_one_axis_at_298_K_Å": null, "rms_displacement_along_one_axis_at_0_K_Å": null, "rms_displacement_by_axis_at_298_K_Å": null}, "ground_state": {"method": "r²SCAN+rVV10", "program": "dft", "energy_above_hull_meV_per_atom": 4, "magnetic_order": "none"}, "notes_on_the_results": {"notes": ["The mode of 3 cm⁻¹ at q = (1/2, 0, 0) is within the calculation's noise of zero, and so might be imaginary.", "The zone's boundary is listed only where a wave doubles the cell. The softest mode there has 88% of its kinetic energy on Pb and 10% on O. O moves furthest.", "A mode at Γ or on the zone's boundary is too soft, beside the calculation's noise, to be sure of its frequency or that it's real, so the displacements are unsettled and may be far off, and the sums at 50 to 200 K are less sure than the rest.", "The remaining notes are on the crystal's structure and ground state.", "The ground state's band edges weren't searched for again with spin–orbit coupling, so its gap with that may be too wide."]}, "run_times": {"this_property": ["r²SCAN+rVV10 single point, 135 runs: from 25 s (36 atoms, 32 k-points) to 2.0 min (72 atoms, 16 k-points) on 16 vCPUs, summing to 2.3 h.", "r²SCAN DFPT permittivity and Born charges with their ground state (36 atoms, 36 k-points, further k-points of its own for the field's response): 66 s on 16 vCPUs (Intel Xeon).", "phonopy, phonon spectrum and thermal properties from given force constants (36 atoms): 7 s on 4 vCPUs (AMD EPYC).", "phonopy, phonon density of states from given force constants (36 atoms): 3 s on 4 vCPUs (AMD EPYC).", "phonopy, phonon dispersion from given force constants (36 atoms): 2 s on 4 vCPUs (AMD EPYC).", "Together these used 36 vCPU-hours."]}}